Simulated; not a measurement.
{"material": "amorphous C at 2.484 g/cm³", "nominal_atomic_percent": {"C": 100.0}, "how_its_cells_were_made": "Learned potentials (NEPs) cooled 6 melts of about 100 atoms (starting temperature 4500 to 5100 K) at 160 to 670 K/ps, at the stated density. Of several coolings of each, the amorphous one of lowest energy was annealed by the learned potential PET-MAD. The amorphous ones were 3 from NEP89. VASP, in r²SCAN+rVV10 without spin, then relaxed each glass's atoms at 0 K. Springs hindered gas molecules from forming while it was hot. The density is an input. So fast a quench leaves far more dangling bonds than a real film has, and the composition may really crystallise or unmix.", "cells": 3, "density": {"method": "It's an input.", "g_per_cm3": 2.48}, "pressure": {"method": "The static pressure at that density, in r²SCAN+rVV10 by our DFT code.", "known_error": "It was within 1.5 GPa of VASP's in 19 films. It depends on the quench, and isn't a prediction of a deposited film's stress.", "gpa": 3.0}, "thermal_conductivity": {"method": "Calculated by the harmonic theory of Allen and Feldman, in r²SCAN+rVV10 without spin, by our plane-wave PAW DFT code. That relaxed each cell's atoms again at its volume, to 0.003 eV/Å, and found its force constants by perturbation theory, at 500 eV and the k-point (¼, ¼, ¼). They were interpolated to 4×4×4 wavevectors. The long-ranged forces of the Born charges are left out in every cell, where the filled and empty levels at that k-point, which may be a defect's, lie within 0.5 eV, and the levels there are smeared by 0.05 eV. A mode's diffusivity sums its couplings to the others by the heat flux, and we gave that sum's delta function a Gaussian's standard deviation of 2.7 to 2.8 meV, which is four spacings of the lower half of the modes. The modes have Bose–Einstein statistics, and the structure is frozen at every temperature. Anharmonicity, the long free paths of sound waves, any electrons' heat and a film's interfaces are left out.", "known_error": "It failed its check, and can read far too low. For 17 films of silicon nitride, silicon and carbon at room temperature, it gave a median 0.7 of the measured value, and 0.4 to 1.0 for eight in ten. It told them apart no better than one constant does. Hydrogenated silicon came out at a third of the measured value, and a bulk diamond-like carbon at under a tenth. Three carbon films read 0.8 to 1.5 at room temperature, and 0.4 to 0.9 at 100 K.", "numerical_tests": "In tests on ten networks' cells, more k-points moved the value at 300 K by 1% or less, and the Born charges' forces by up to 3%. Twice the atoms raised silicon's by 11%. VASP's force constants, with our own sum, agreed within about 1% in one cell.", "cautions": ["Some of these results are doubtful; see the notes after them."], "at_300_k_w_per_m_k": 2.03, "its_standard_error_over_the_cells": 0.03, "by_cell_at_300_k_w_per_m_k": {"1": 2.09, "2": 1.97, "3": 2.02}, "thermal_diffusivity_at_300_k_mm2_per_s": 1.11, "by_temperature_w_per_m_k": {"100 K": 0.459, "150 K": 0.87, "200 K": 1.29, "250 K": 1.69, "300 K": 2.03, "400 K": 2.55, "500 K": 2.91, "600 K": 3.15}, "notes_on_the_results": {"cautions": ["In every cell, halving or doubling the Gaussian changes the value at 100 K by 20 to 28%."]}}, "minimum_thermal_conductivity": {"method": "Cahill and Pohl's formula, for comparison, with the speeds of sound from Voigt's averages of VASP's r²SCAN+rVV10 elastic constants. For those a learned potential proposed how the ions follow a strain.", "known_error": "For 17 films, the value at 300 K was a median 0.75 of the measured one, and 0.55 to 1.5 for eight in ten. It told them apart no better than one constant does.", "longitudinal_and_transverse_speeds_km_per_s": [13.1, 7.56], "at_300_k_w_per_m_k": 1.8, "at_high_temperature_w_per_m_k": 3.9}, "thermodynamics": {"method": "Our harmonic sums over the same r²SCAN+rVV10 modes of our DFT code, at constant volume.", "known_error": "They weren't checked against measurements. They leave out anharmonicity, expansion, the glass transition and the configurational entropy.", "heat_capacity_j_per_g_k": {"100 K": 0.108, "150 K": 0.245, "200 K": 0.406, "250 K": 0.573, "300 K": 0.734, "400 K": 1.02, "500 K": 1.25, "600 K": 1.42}, "vibrational_entropy_at_300_k_j_per_k_and_mole_of_atoms": 5.19, "zero_point_energy_mev_per_atom": 166.0}, "vibrations": {"method": "Our sums over the same harmonic r²SCAN+rVV10 modes and Allen–Feldman diffusivities of our DFT code, with the cells pooled. A participation ratio is 1 where all atoms share a mode's energy equally.", "known_error": "They weren't checked against measurements. In four cells of various glasses, VASP's wavenumbers agreed within about 5 cm⁻¹ (root mean square). So small a cell describes the lowest band poorly, and overstates a localised mode's participation ratio.", "columns": ["per cent of the modes", "their mean diffusivity in mm²/s", "per cent of the conductivity at 300 K", "their mean participation ratio at Γ"], "by_wavenumber_per_cm": {"0 to 100": [0.3, 5.154, 4.1, null], "100 to 200": [2.3, 1.908, 10.6, 0.47], "200 to 300": [4.4, 1.465, 14.5, 0.46], "300 to 400": [6.0, 1.279, 15.4, 0.49], "400 to 500": [7.3, 1.089, 13.8, 0.49], "500 to 600": [7.9, 1.031, 12.0, 0.53], "600 to 700": [9.3, 0.952, 10.7, 0.53], "700 to 800": [9.8, 0.831, 7.8, 0.54], "800 to 900": [7.2, 0.907, 4.9, 0.48], "900 to 1000": [5.2, 0.977, 2.9, 0.39], "1000 to 1100": [5.9, 0.691, 1.7, 0.37], "1100 to 1200": [6.6, 0.453, 0.9, 0.36], "1200 to 1300": [6.8, 0.258, 0.4, 0.32], "1300 to 1400": [7.1, 0.166, 0.2, 0.27], "1400 to 1500": [5.4, 0.101, 0.1, 0.19], "1500 to 1600": [5.2, 0.072, 0.0, 0.14], "1600 to 1700": [2.4, 0.034, 0.0, 0.08], "1700 to 1800": [0.9, 0.009, 0.0, 0.03]}}, "notes_on_the_results": {"remarks": ["3 of the 6 melts ended with crystallites or stacked layers, and are left out."]}, "run_times": ["r²SCAN+rVV10 relaxation, perturbation theory and Allen–Feldman sums in our DFT code, 3 runs (100 atoms): 289 to 316 s each on 16 vCPUs (AMD EPYC)."]}